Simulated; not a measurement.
{"formula": "Ru5Ir", "space_group": "P-62m", "property": "optical response and colour of a metal", "method": {"name": "r²SCAN", "program": "dft", "known_error": "In our tests on 21 metals, its reflectance near 633 nm missed the measured one by 4 percentage points in the median, but by 19 to 28 in copper, TiN and AuAl₂, and in an earlier test by 38 in VN."}, "notes": ["The spectrum is that of independent particles, without local fields or spin–orbit coupling. The free electrons' damping isn't calculated, but taken as 0.1 eV. The transitions between bands are smeared by 0.1 eV, and their lifetimes, which would smooth peaks and dips, are left out.", "A reflectance is a flat surface's at normal incidence, and the colour is that of its mirror reflection in daylight. They and ε are means over polarisations. The film is free-standing and has that mean ε, and the sunlight is AM1.5G. The sphere is far smaller than the wavelength, and a value for a range is a mean over photon energy. The dip is the lowest clear local minimum from 390 to 750 nm, and its place is only rough.", "The lowest plasmon is taken as the first energy at which ε₁ rises through zero with an ε₂ under 2, or under 5 if that zero is sharp. The strongest peak of energy loss can lie far higher. Over 8 eV ε₁ often grazes zero, so the plasmon can be many eV wide, and another zero could have counted. Its energy hasn't been tested against measurement."], "values": {"unscreened_plasma_energy_of_free_electrons_eV": 7.71, "least_unscreened_plasma_energy_over_polarisations_eV": 7.31, "polarisation_of_plasmon_and_onset": "along c", "lowest_plasmon_eV": 10.26, "interband_onset_eV": null, "reflectance_percent": {"450 nm": 73, "550 nm": 71, "633 nm": 68, "650 nm": 67}, "permittivity_at_633_nm": {"ε1": 9.1, "ε2": 55}, "dip_in_reflectance": {"wavelength_nm": 400, "reflectance_percent": 70}, "interband_ε2": {"0.5 eV": 51, "0.75 eV": 43, "1 eV": 41, "1.25 eV": 33, "1.5 eV": 38, "2 eV": 56, "3 eV": 33, "5 eV": 9.1}, "colour_CIELAB": {"L*": 87, "a*": -2, "b*": -2, "C*": 3}, "sunlight_absorbed_by_an_opaque_piece_percent": 28, "daylight_through_a_10_nm_film_percent": 5, "width_of_hyperbolic_range_eV": 0.0, "absorption_of_a_small_sphere_in_water_um2_per_um3": {"400 to 700 nm": 5.4, "700 to 1350 nm": 3.1}, "mean_interband_ε2_from_800_to_2500_nm": 39}, "structure": {"cell": {"a": 4.693, "c": 4.278}, "sites": [["Ru", "2c", "1/3", "2/3", 0], ["Ru", "3g", 0.3353, 0, 0.5], ["Ir", "1a", 0, 0, 0]], "relaxed_in": "r²SCAN", "starting_structure": "a calculated one from the Alexandria database"}, "ground_state": {"method": "r²SCAN", "program": "dft", "energy_above_hull_meV_per_atom": 0, "magnetic_order": "none"}, "notes_on_the_results": {"notes": ["The free electrons' plasma energy is 7.71 eV (7.3 across c and 8.4 along c). The plasmon is given for light polarised along c, where the crystal conducts best. With the transitions between bands, the lowest plasmon lies at 10.26 eV, where that polarisation's ε₁ rises through zero and ε₂, with the free electrons' part, is 1.1.", "Up to 8 eV, the mean ε₂ of the transitions between bands has a local peak of 58 at 2.2 eV. For light polarised along c, the ε₂ of the transitions between bands is already over 1 at 0.3 eV, the lowest energy that is looked at, so no onset is given. A clear window, in which it stays under 1 just above the plasmon, is looked for only where the plasmon lies under 5 eV.", "At 633 nm, by axis, ε is 19 + 58i across c and −12 + 49i along c. Depending on the polarisation, it reflects 66% across c and 71% along c, a contrast of 5 points.", "The absorption of a small sphere of it in water has no strong, clear peak between 0.5 and 5 eV, but rises to 31 μm² per μm³ by 5 eV. The sphere's plasmon needs ε₁ near −3.5 and a small ε₂.", "From 1.24 eV to 2.29 eV, ε₁ is negative for one polarisation and positive for another. But to count as hyperbolic it has to be larger in size than ε₂ in both, and no such range is 0.05 eV wide. Within that stretch it comes nearest at 1.49 eV, where ε is 15 + 38i across c and −21 + 44i along c."]}, "run_times": {"this_property": ["r²SCAN single point with independent-particle optics (6 atoms, 810 k-points, 107 bands, k·p interpolation between the k-points): 80 s on 4 vCPUs (AMD EPYC)."]}}